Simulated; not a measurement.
{"formula": "MgTi2VO6", "space_group": "R3", "property": "magnetic ordering temperature, exchange couplings and magnons", "method": {"name": "r²SCAN+U (U = 1.4 eV on Ti and 1 eV on V) fit to collinear orders' energies, with a classical Monte Carlo", "program": "The DFT code and UppASD 6.0.2", "known_error": "On oxides and fluorides with a U it was mostly too low, and came within a quarter of the measured ordering temperature for 7 of 9 in our first test but only 1 of 11 in a second, where it gave 0.1 to 2 times the measured one, and it was far too high for a ferromagnetic iodide."}, "notes": ["These values belong to the calculated collinear order, which may well not be the real one, and another order would have others.", "The couplings are from the energies of collinear orders, with the relaxed crystal held. 18 runs were made, in cells of up to 40 atoms. The k-meshes have 48 to 108 points.", "The model leaves out anisotropy, which can hold a collinear order against a small gain.", "The Curie–Weiss temperature is much rougher than an ordering temperature, and can have the wrong sign where couplings compete.", "A coupling's neighbours are the number of such pairs that an atom of its first site has, on average.", "With the same couplings, quantum spins S would have mean-field and Curie–Weiss temperatures (S + 1)/S times as large as these classical ones.", "With a U the couplings and magnons may still be too strong. Classical spins order too low, which can hide that in the temperature.", "The remaining notes are on the crystal's structure and ground state.", "In our tests on oxides, the gap in r²SCAN with a U missed measured ones by 0.5 eV on average, and was about as often too wide as too narrow.", "r²SCAN+U can choose the wrong magnetic order, or give one to a crystal that really has none."], "caution": "Some of these results are doubtful; see the notes after them.", "values": {"neel_temperature_K": null, "mean_field_temperature_K": null, "curie_weiss_temperature_K": -10, "model_keeps_the_order": false, "magnon_bandwidth_meV": null, "mean_spins_with_what_they_induce_μB": {"V": 3.0}, "chief_couplings": [{"pair": "V–V", "distance_Å": 5.08, "neighbours": 6, "spins": "parallel", "J_meV": -0.02}, {"pair": "V–V", "distance_Å": 5.47, "neighbours": 6, "spins": "opposed", "J_meV": -0.65}, {"pair": "V–V", "distance_Å": 7.46, "neighbours": 6, "spins": "opposed", "J_meV": 0.14}, {"pair": "V–V", "distance_Å": 9.03, "neighbours": 12, "spins": "opposed", "J_meV": 0.04}]}, "structure": {"cell": {"a": 5.081, "c": 13.844}, "sites": [["Mg", "3a", 0, 0, 0], ["Ti", "3a", 0, 0, 0.2099], ["Ti", "3a", 0, 0, 0.712], ["V", "3a", 0, 0, 0.5062], ["O", "9b", 0.0368, 0.3459, 0.2734], ["O", "9b", 0.0428, 0.6947, 0.7727]], "relaxed_in": "r²SCAN+U (U = 1.4 eV on Ti and 1 eV on V)", "starting_structure": "a calculated one from the Alexandria database"}, "ground_state": {"method": "r²SCAN+U", "program": "dft", "energy_above_hull_meV_per_atom": 21, "magnetic_order": "antiferromagnetic"}, "notes_on_the_results": {"notes": ["They are fitted to E = −Σ J e·e over pairs of unit vectors, so a positive J favours parallel spins. There are 6 couplings, out to 9.0 Å, which take in those of longer bonds. Of the couplings, 1 is too small to tell from none, and taken as none. The fit misses the energies by 0.02 meV per spin, where those energies span 2.6 meV per spin. One of the orders lies 0.07 meV per spin below the calculated order.", "All of one atom's couplings add up to: V +2.46 meV. In such a sum each counts as positive where it favours this order. In the model, parallel spins lie 2.6 meV per spin above this order, with the structure held.", "Cooled in UppASD, the model ends in a spiral or canted state, 0.18 meV per spin below this order. That gain is 12.8% of the cooled state's energy. In that state the V–V pairs at 5.47 Å that are opposed in this order have a mean cosine of −0.74, and the V–V pairs at 7.46 Å that are opposed in this order have a mean cosine of −0.13.", "In a classical Monte Carlo (UppASD) the cooled state orders at 4.4 K, against 11 K in mean field. Since that state isn't the collinear order that was calculated, neither of its temperatures is given as a value."]}, "run_times": {"this_property": ["r²SCAN+U single point, 18 runs (spin-polarised): from 11 s (20 atoms, 108 k-points) to 74 s (40 atoms, 60 k-points) on 16 vCPUs (AMD EPYC), summing to 12 min.", "UppASD, classical Heisenberg Monte Carlo temperature scan with the model's ground state (2 spins and 30 couplings per cell, supercells of some thousands of spins): 30 s on 16 vCPUs (AMD EPYC).", "Together these used 3.4 vCPU-hours."]}}